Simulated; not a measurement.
{"property": "how strain changes a hop's barrier", "host": "wurtzite GaN", "formula": "GaN", "defect": "an interstitial Ag", "symbol": "Ag_i", "method": "Plane-wave PAW DFT, in a supercell of 156 sites with one k-point away from Γ, Gaussian smearing of 0.01 eV and no symmetry, at 0 K and without vibrations, dispersion or spin–orbit coupling. The starts are the lowest form and the highest saddle of the lowest path for long-range travel that a search with elastic bands had found in r²SCAN, without strain and with an older build. r²SCAN relaxed the atoms to 0.005 eV/Å without strain, and to 0.01 at each strain of the series. The saddle, to twice those forces, came from a minimum-mode search that tested its curvature and order once but not its ends, and was mostly followed by relaxations across that mode and our own Newton steps along it. HSE06 and PBEsol each moved the atoms again, without strain. Each method has its own lattice and elastic constants, and its cutoff's middle is 570 eV in r²SCAN, 510 eV in HSE06 and 510 eV in PBEsol. Each relaxed cell was searched for lower electronic states. A strained one starts from the unstrained structure and magnetic order, so another form may come lower under strain. Dipoles come from the stress less the perfect supercell's, averaged over the defect's own symmetry. Charged formation energies have Kumagai and Oba's correction, with r²SCAN's static permittivity and its slope in the strain. Their dipoles take the band edge's own slope, in place of the program's estimated offset. A barrier is a plain difference of energies.", "known_error": "This kind missed its check against measurements. The main methods missed five measured migration volumes, all small, by 93% of their mean size on average. Only one was in a host with a gap, germanium, where r²SCAN has the right sign but over twice the size. No saddle's anisotropy was checked. A migration volume can depend on the supercell's size, mostly in oxides and Ge. In r²SCAN a larger supercell changed 13 of 77 migration volumes by over 10% and 0.5 Å³, with a median of 19% among those. Ten of them were among the 32 in oxides, and two among the five in Ge.", "definitions": "Strain and stress are positive in tension. The conventional cell's a lies along x and its b in the plane of x and y, and tensors are listed as xx, yy, zz, yz, xz and xy. The elastic dipole is minus the formation energy's slope in the strain, with the atoms' chemical potentials fixed. The relaxation volume is that energy's slope in the pressure, where 1 Å³ is 6.24 meV/GPa. It's the crystal's change of volume at a fixed number of sites. An atom's listed neighbours are only its nearest, and may leave out bonds that are over about a tenth longer. A charged defect's values depend on where its electrons go, and have the Fermi level tied to the valence band's top unless they name the conduction band. Where a strain splits either edge, dipoles and slopes take its mean. The barrier is the saddle's energy over the lowest form's, which needn't lie beside it, and leaves out the defect's formation. The migration dipole is the saddle's less the mean over the lowest form's orientations, and a positive migration volume means that pressure raises the barrier. Under biaxial strain the crystal is a film on the named plane with a free face, and under uniaxial stress a bar along the named direction with free sides, both by linear elasticity. Slopes are for the printed orientation under each equivalent plane or direction. The series takes at each sign the one that lowers the energy most, as if the defect could turn, and does so for the form and the saddle separately, so it gives the easiest copy of this hop, which needn't be enough for long-range travel. The barrier's slopes hold only while a strain splits the lowest form's orientations by less than kT.", "notes": ["Another saddle on the path lay within 0.15 eV of this one, and could become the highest under strain.", "This charge needn't be the stable one at a given Fermi level.", "Without strain, one such path runs only within one plane, or any equivalent one, and the search found none as low that spreads further."], "host_crystal": {"space_group": "P6_3mc", "a_b_c_Å": {"r²SCAN": [3.184, 3.184, 5.184], "HSE06": [3.185, 3.185, 5.178], "PBEsol": [3.183, 3.183, 5.185]}, "volume_per_atom_Å3": {"r²SCAN": 11.38, "HSE06": 11.37, "PBEsol": 11.37}, "bulk_modulus_GPa": {"r²SCAN": 196, "HSE06": 199, "PBEsol": 189}, "elastic_constants_in_r²SCAN_GPa": {"C11": 362, "C12": 133, "C13": 94, "C33": 400, "C44": 98, "C66": 115}, "band_gap_eV": {"r²SCAN": 2.37, "HSE06": 3.22, "PBEsol": 1.89}, "gap_under_pressure_meV_per_GPa": {"r²SCAN": 35.7, "HSE06": 38.6, "PBEsol": 34.9}}, "lowest_form": {"charge": 1, "net_spin_μB": 0, "structure_in_r²SCAN": {"point_group_within_0.1_Å": "m", "in_words": "One Ag lies between the sites, with 1 N at 2.06 Å, 1 Ga at 2.29 Å, 2 N at 2.38 Å and 4 Ga at 2.53 to 2.58 Å. One Ga lies between the sites, with 4 N at 1.86 to 2.11 Å, 1 Ag at 2.29 Å and 3 Ga at 2.58 to 2.68 Å. A site of Ga, which in the perfect crystal has 4 neighbours at a mean 1.95 Å, is empty, with 3 N at 2.07 to 2.13 Å and 1 N at 2.64 Å from its middle. The host's other largest moves are N by 0.69 Å.", "nearest_atoms_Å": ["Ga 0.39 -0.22 -0.99", "Ag -0.67 0.38 0.95", "N 1.99 -1.15 -0.74", "N 0.29 1.76 -0.75", "N -1.38 -1.12 -0.75", "N 0.30 -0.18 2.68", "N 0.30 -0.17 -3.10", "Ga -1.37 -1.17 2.82", "Ga 0.34 1.77 2.82", "Ga 2.04 -1.18 -2.72", "Ga -1.35 2.67 -0.01", "Ga -3.00 -0.17 -0.01", "Ga 0.27 1.82 -2.70", "Ga -1.44 -1.14 -2.71"]}, "Bader_charges_and_volumes_in_r²SCAN": "Ag +0.34 e and 14.6 Å³; Ga +1.59 e and 8.8 Å³; the perfect host's Ga +1.67 e and 9.2 Å³; the perfect host's N -1.67 e and 13.6 Å³", "elastic_dipole_eV": {"r²SCAN": [23.4, 22.6, 27.2, 0.2, -0.4, -0.7], "HSE06": [23.0, 22.2, 27.0, 0.2, -0.3, -0.7], "PBEsol": [22.7, 21.9, 25.5, 0.3, -0.5, -0.7]}, "relaxation_volume_Å3": {"r²SCAN": 19.9, "HSE06": 19.4, "PBEsol": 19.8}, "relaxation_volume_with_the_Fermi_level_at_the_conduction_band_Å3": {"r²SCAN": 25.6, "HSE06": 25.6, "PBEsol": 25.4}}, "saddle": {"charge": 1, "net_spin_μB": 0, "structure_in_r²SCAN": {"point_group_within_0.1_Å": "m", "in_words": "One Ag lies between the sites, with 3 N at 2.11 to 2.24 Å, 6 Ga at 2.30 to 2.65 Å and 2 N at 2.52 Å. The host's other largest moves are Ga by 0.40 Å.", "nearest_atoms_Å": ["Ag 0.00 0.00 0.00", "N 1.53 0.88 1.15", "N -0.17 -2.02 0.94", "N -1.83 0.86 0.94", "Ga 1.58 0.90 -1.42", "Ga -0.18 -2.08 -1.15", "Ga -1.89 0.88 -1.15", "Ga 1.53 -1.06 1.68", "Ga -0.14 1.86 1.68", "N 1.46 -1.05 -1.77", "N -0.17 1.78 -1.77", "Ga -1.82 -1.05 1.61"]}, "Bader_charges_and_volumes_in_r²SCAN": "Ag +0.35 e and 12.5 Å³", "elastic_dipole_eV": {"r²SCAN": [25.5, 24.7, 23.8, 0.2, 0.3, 0.7], "HSE06": [25.1, 24.2, 23.3, 0.2, 0.4, 0.7], "PBEsol": [24.5, 23.7, 22.7, 0.2, 0.3, 0.7]}, "relaxation_volume_Å3": {"r²SCAN": 20.1, "HSE06": 19.5, "PBEsol": 20.1}, "relaxation_volume_with_the_Fermi_level_at_the_conduction_band_Å3": {"r²SCAN": 25.9, "HSE06": 25.7, "PBEsol": 25.7}}, "hop": {"largest_moves_between_its_ends": "Ga by (0.0, 0.0, 0.9) Å", "barrier_eV": {"r²SCAN": 0.31, "HSE06": 0.32, "PBEsol": 0.26}, "migration_dipole_eV": {"r²SCAN": [2.5, 1.6, -3.3, 0.2, 0.3, 0.7], "HSE06": [2.4, 1.6, -3.7, 0.2, 0.4, 0.7], "PBEsol": [2.2, 1.4, -2.8, 0.2, 0.3, 0.7]}, "migration_volume_Å3": {"r²SCAN": 0.2, "HSE06": 0.1, "PBEsol": 0.2}, "slopes_of_the_barrier": {"meV_per_%_of_biaxial_strain": {"(0 0 1)": {"r²SCAN": -57, "HSE06": -58, "PBEsol": -50}}, "meV_per_%_of_strain_under_uniaxial_stress": {"[1 0 0], [1 1 0]": {"r²SCAN": -25, "HSE06": -25, "PBEsol": -22}, "[0 1 0]": {"r²SCAN": -8, "HSE06": -9, "PBEsol": -6}}}, "classical_rates_with_an_assumed_prefactor_of_1e13_per_s": {"at_400_°C": {"log10_of_hops_per_s": {"r²SCAN": 10.7, "HSE06": 10.6, "PBEsol": 11.1}, "factor_at_1_GPa_of_pressure": {"r²SCAN": 0.98, "HSE06": 0.99, "PBEsol": 0.97}, "range_of_the_methods_in_decades": 0.5}, "at_1000_°C": "A method's barrier is under 3 kT, so such a rate doesn't apply."}}, "agreement_of_the_methods": "Each of the defect's volumes and slopes has 3 methods. Of the 7 that aren't close to zero, they agree on every sign, and their range is a median 3% of the largest size.", "series_in_r²SCAN": {"hydrostatic_pressure": {"volume_change_%": [-1.5, 0.0, 1.5], "pressure_GPa": [3.05, 0.0, -2.84], "lowest_form": {"mean_distance_from_Ag_to_its_1_nearest_N_Å": [2.057, 2.064, 2.071]}, "saddle": {"mean_distance_from_Ag_to_its_3_nearest_N_Å": [2.19, 2.196, 2.202]}, "barrier_eV": [0.317, 0.312, 0.309]}, "biaxial_strain_on_(0 0 1)": {"strain_%": [-2.0, -1.0, 0.0, 1.0, 2.0], "stress_GPa": [-9.67, -4.67, 0.0, 4.32, 8.31], "volume_change_per_unit_strain": 1.53, "lowest_form": {"mean_distance_from_Ag_to_its_1_nearest_N_Å": [2.034, 2.049, 2.064, 2.079, 2.095]}, "saddle": {"mean_distance_from_Ag_to_its_3_nearest_N_Å": [2.16, 2.178, 2.196, 2.215, 2.235]}, "barrier_eV": [0.472, 0.38, 0.312, 0.265, 0.235]}, "uniaxial_stress_along_[1 0 0]_unless_another_is_named": {"strain_%": [-1.0, 0.0, 1.0], "stress_GPa": [-3.1, 0.0, 2.98], "volume_change_per_unit_strain": 0.52, "lowest_form": {"direction": ["[1 1 0]", null, "[1 0 0]"], "mean_distance_from_Ag_to_its_1_nearest_N_Å": [2.061, 2.064, 2.07]}, "saddle": {"direction": ["[0 1 0]", null, "[1 0 0]"], "mean_distance_from_Ag_to_its_3_nearest_N_Å": [2.189, 2.196, 2.201]}, "barrier_eV": [0.332, 0.312, 0.294]}}, "run_times": ["r²SCAN relaxation and search for lower states of the perfect supercell, in the DFT code (156 atoms): 181 s on 8 vCPUs (AMD EPYC).", "r²SCAN relaxation and search for lower states, in the DFT code (157 atoms): 343 s on 8 vCPUs (AMD EPYC).", "r²SCAN relaxations and searches for lower states under strain of the perfect supercell, in the DFT code, 5 runs (156 atoms): 207 to 513 s each on 8 vCPUs (AMD EPYC).", "r²SCAN relaxations and searches for lower states under strain, in the DFT code (157 atoms): 2,592 s on 8 vCPUs (AMD EPYC).", "r²SCAN saddle search and search for lower states, in the DFT code (157 atoms): 970 s on 8 vCPUs (AMD EPYC).", "r²SCAN saddle searches and searches for lower states under strain, in the DFT code (157 atoms): 2,248 s on 8 vCPUs (AMD EPYC).", "HSE06 relaxation and search for lower states of the perfect supercell, in the DFT code (156 atoms): 30 s on one H200.", "HSE06 relaxation and search for lower states, in the DFT code (157 atoms): 28 s on one H200.", "HSE06 saddle search and search for lower states, in the DFT code (157 atoms): 34 s on one H200.", "PBEsol relaxation and search for lower states of the perfect supercell, in the DFT code (156 atoms): 77 s on 8 vCPUs (AMD EPYC).", "PBEsol relaxation and search for lower states, in the DFT code (157 atoms): 164 s on 8 vCPUs (AMD EPYC).", "PBEsol saddle search and search for lower states, in the DFT code (157 atoms): 186 s on 8 vCPUs (AMD EPYC)."]}